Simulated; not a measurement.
{"reaction": "AsCl2(OMe) → AsCl2 + OMe", "what": "Loss of OMe from dichloro(methoxy)arsine as a radical, in the gas", "ligands": {"OMe": "methoxo"}, "about": "Each species is calculated as one uncharged molecule in vacuum, in its lowest form found, whatever its form in a real solid, liquid or vapour. Molecules are chosen to fill series, and some have never been made.", "series": ["Loss of OMe from MCl2(OMe) as a radical, in the gas", "Loss of X from AsCl2X as a radical, in the gas", "Loss of OMe from As(OMe)Z2 as a radical, in the gas"], "method": {"program": "The DFT code, in Gaussian basis sets, with all electrons and scalar relativity (X2C).", "structures": "Shapes, conformers and spins were searched with the learned potential OrbMol-v2. The lowest few of each spin were then relaxed in PBE0-D3(BJ), which also gave the harmonic vibrations. That used x2c-TZVPPall on C and H, and the energies' basis on other atoms.", "energies": "Single points on those structures, each with a search for lower electronic states, in x2c-TZVPPall (quadruple zeta from K on) with added diffuse functions, and with no counterpoise correction. Open shells are unrestricted, and so is a singlet where that lowers it. Each species has the spin that is lowest in ωB97M-V, which is the main method. ωB97M(2) is a double hybrid.", "CCSD(T)": "On restricted Hartree–Fock orbitals, in x2c-TZVPPall, plus MP2's change on going to x2c-QZVPPall with added diffuse functions. Hf to Hg instead have cc-pwCVTZ-PP and cc-pwCVQZ-PP, with core potentials. The valence is correlated, with any shells just under it, and the rest is frozen. It isn't extrapolated to a complete basis.", "thermal_terms": "An ideal gas at 1 bar, of rigid rotors with PBE0-D3(BJ)'s unscaled harmonic vibrations. The entropy of modes under about 100 cm⁻¹ is damped by Grimme's formula. Only one conformer counts, so entropies and free energies of floppy molecules are rough. All the methods share these terms, and the spin–orbit shift.", "charges_and_bond_orders": "Intrinsic charges and spin populations come from the DFT code's own form of intrinsic atomic orbitals, and bond orders are Wiberg–Mayer indices in similar orbitals.", "spin_orbit_coupling": "Only degenerate radicals' first-order lowering is counted, from their PBE0 orbitals, or for a free atom from the DFT code's built-in PBE atom."}, "check_against_measurements": "This reaction counts as unchecked, as the check had too few cases like it. On 36 measured main-group bond enthalpies (nearly all to H, halogens or alkyls, and none of them to Ga or In), ωB97M-V is off by a mean of 10 kJ/mol (3.1%), and passes the marks that were set beforehand.", "check_of_the_search": "Of 139 random reactions that were searched again, with 2.5 times the effort and other random starts, 0 of 263 species and 2 of 32 saddles came out over 4 kJ/mol lower. The largest fall in a barrier was 41 kJ/mol (13%). The reaction enthalpies moved by a mean of 0.1 kJ/mol (0.04%). That leaves out 1 whose repeat hadn't ended.", "products_less_reactants": {"enthalpy_at_298_K_kJ_per_mol": {"ωB97M-V": 303.6, "PBE0-D3(BJ)": 291.5, "r²SCAN-D4": 289.0, "ωB97M(2)": 317.0, "CCSD(T)": 312.3}, "agreement": "The 5 values agree on its sign. They span 28 kJ/mol, or 9% of ωB97M-V's.", "its_parts_kJ_per_mol": {"ωB97M-V electronic energy": 318.5, "spin–orbit shift": -0.8, "PBE0-D3(BJ) zero-point energy": -16.7, "heating to 298 K": 2.5}, "PBE0-D3(BJ)_entropy_at_298_K_J_per_mol_K": 171, "ωB97M-V_Gibbs_energy_at_1_bar_kJ_per_mol": {"298 K": 253, "500 K": 217, "700 K": 182}, "D3(BJ)_dispersion's_part_of_PBE0's_value_kJ_per_mol": 9.8}, "the_broken_bond_in_PBE0-D3(BJ)": {"ligand": "OMe", "distances_Å": {"As–O": 1.743}, "bond_order": 0.9, "relaxed_force_constant_N_per_m": 386, "ligand's_intrinsic_charge_e": -0.35, "ligand's_Bader_charge_e": -0.55, "electronic_energy_to_part_the_unrelaxed_fragments_kJ_per_mol": 315, "their_relaxation_afterwards_kJ_per_mol": {"the rest": -2, "the ligand": -7}}, "ceilings_on_the_rate": {"method": "A rough ceiling, as no path was searched: the equilibrium constant, times the rate at which the two products would rejoin if every collision of hard spheres 5 Å across did so, and at most kT/h. A barrier to rejoining, a change of spin or the need to line up makes the real rate lower, perhaps by powers of ten. It's the forward rate alone, in the high-pressure limit, so a small molecule at a reactor's pressure can be far slower, and a surface far faster. The rates aren't checked against measurements, and an error of 10 kJ/mol changes one 8-fold at 300 °C. The methods share their entropies, whose error can be tenfold too, and isn't in the spread.", "200 °C": {"log10_of_the_rate_per_s": {"ωB97M-V": -14.6, "PBE0-D3(BJ)": -13.3, "r²SCAN-D4": -13.0, "ωB97M(2)": -16.1, "CCSD(T)": -15.6}, "spread_across_methods_in_powers_of_ten": 3.1, "in_ωB97M-V": {"set_by": "the products' parting", "ΔH_kJ_per_mol": 302, "log10_of_the_prefactor_of_exp(−ΔH/RT)_per_s": 18.8}}, "300 °C": {"log10_of_the_rate_per_s": {"ωB97M-V": -8.8, "PBE0-D3(BJ)": -7.7, "r²SCAN-D4": -7.5, "ωB97M(2)": -10.0, "CCSD(T)": -9.6}, "spread_across_methods_in_powers_of_ten": 2.6, "in_ωB97M-V": {"set_by": "the products' parting", "ΔH_kJ_per_mol": 301, "log10_of_the_prefactor_of_exp(−ΔH/RT)_per_s": 18.7}}, "400 °C": {"log10_of_the_rate_per_s": {"ωB97M-V": -4.7, "PBE0-D3(BJ)": -3.8, "r²SCAN-D4": -3.6, "ωB97M(2)": -5.8, "CCSD(T)": -5.4}, "spread_across_methods_in_powers_of_ten": 2.2, "in_ωB97M-V": {"set_by": "the products' parting", "ΔH_kJ_per_mol": 300, "log10_of_the_prefactor_of_exp(−ΔH/RT)_per_s": 18.6}}}, "species": [{"species": "AsCl2(OMe)", "name": "dichloro(methoxy)arsine", "formula": "CH3AsCl2O", "spin": "singlet", "starts_relaxed": {"by the learned potential": 24, "by DFT, until clearly higher": 3}, "in_PBE0-D3(BJ)": {"bonds_to_the_centre": [{"ligand": "Cl", "count": 2, "distances_Å": {"As–Cl": 2.192}, "bond_order": 0.87, "relaxed_force_constant_N_per_m": 206, "ligand's_intrinsic_charge_e": -0.32}, {"ligand": "OMe", "count": 1, "distances_Å": {"As–O": 1.743}, "bond_order": 0.9, "relaxed_force_constant_N_per_m": 386, "ligand's_intrinsic_charge_e": -0.35}], "angles_degrees": {"Cl–As–Cl": [98], "Cl–As–O": [101]}, "centre's_charge_e": {"intrinsic": 0.98, "Bader": 1.55}, "dipole_moment_D": 1.31, "highest_filled_level_eV": -8.55, "orbital_gap_eV": 7.11, "zero_point_energy_kJ_per_mol": 118.1, "entropy_at_298_K_J_per_mol_K": 363, "strongest_harmonic_infrared_bands_[cm⁻¹,km/mol]": [[373, 102], [402, 49], [633, 72], [1080, 174], [3049, 31]], "atoms_Å": "As 0.000 0.000 0.000; Cl 1.616 0.614 -1.349; Cl 0.999 -1.740 0.882; C -0.662 -1.775 -2.057; O -1.074 -0.785 -1.126; H -0.254 -2.647 -1.541; H -1.550 -2.065 -2.617; H 0.087 -1.374 -2.742"}}, {"species": "AsCl2", "name": "arsenic dichloride", "formula": "AsCl2", "spin": "doublet", "⟨S²⟩_in_ωB97M-V": 0.753, "starts_relaxed": {"by the learned potential": 8, "by DFT, until clearly higher": 3}, "in_PBE0-D3(BJ)": {"bonds_to_the_centre": [{"ligand": "Cl", "count": 2, "distances_Å": {"As–Cl": 2.158}, "bond_order": 1.02, "relaxed_force_constant_N_per_m": 240, "ligand's_intrinsic_charge_e": -0.25}], "angles_degrees": {"Cl–As–Cl": [101]}, "centre's_charge_e": {"intrinsic": 0.51, "Bader": 0.94}, "centre's_intrinsic_spin_population": 0.87, "dipole_moment_D": 1.55, "highest_filled_level_eV": -6.62, "orbital_gap_eV": 3.27, "zero_point_energy_kJ_per_mol": 5.9, "entropy_at_298_K_J_per_mol_K": 300, "strongest_harmonic_infrared_bands_[cm⁻¹,km/mol]": [[161, 1], [402, 94], [425, 27]], "atoms_Å": "As 0.000 0.000 0.000; Cl -0.636 -0.340 2.035; Cl 1.791 -1.202 -0.069"}}, {"species": "OMe", "name": "methoxyl radical", "formula": "CH3O", "smiles": "C[O]", "spin": "doublet", "⟨S²⟩_in_ωB97M-V": 0.754}], "run_times": ["search over shapes, conformers and spins, with the learned potential OrbMol-v2, 3 runs (3 to 8 atoms): 11 to 32 s each on 4 vCPUs (AMD EPYC).", "PBE0-D3(BJ) relaxations and vibrations, in the DFT code, 3 runs (3 to 8 atoms): 26 to 310 s each on 4 vCPUs (AMD EPYC).", "single points in four functionals, with PBE0's charges and bond orders, in the DFT code, 3 runs (3 to 8 atoms): 17 to 90 s each on 4 vCPUs (AMD EPYC).", "CCSD(T) in a triple-zeta basis, and MP2 in a quadruple-zeta one, in the DFT code (8 atoms): 57 s on 8 vCPUs (AMD EPYC).", "CCSD(T) in a triple-zeta basis, and MP2 in a quadruple-zeta one, in the DFT code, 2 runs (3 to 5 atoms): 16 to 23 s each on 4 vCPUs (AMD EPYC).", "PBE0-D3(BJ) single points of the two unrelaxed fragments, in the DFT code (3 atoms): 8 s on 4 vCPUs (AMD EPYC)."]}